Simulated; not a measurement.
{"material": "amorphous SiO₂/largely crystalline HfO₂ with an oxide layer of 50% Ac and 50% Zr", "family": "dipole layers between amorphous silica and largely crystalline hafnia", "design": {"dopant": "Zr", "codopant": "Ac", "share": 50}, "added_cations_1e14_per_cm2": {"Ac": 3.63, "Zr": 3.63}, "method": "Learned potentials made this structure. NEP89 quenched the two films, and PET-MAD relaxed them, and then, with every mass set to 25 u, melted the middle of the stack at 5000 K, held it at 3200 K for 4.5 ps, cooled it to 1400 K in 9 ps and then to 100 K, and relaxed it. r²SCAN at 500 eV (PAW, Γ point, dipole correction) then relaxed it for up to 12 steps, towards 0.12 eV/Å. Atoms tagged 0 stayed where the potentials put them, and those tagged 2 moved as one body. The undoped stacks' and crystalline oxides' values were calculated beforehand in the DFT code, with the same PAW files. A threshold shift is the vacuum step of a blank, which is the same stack with a layer of HfO₂, less this stack's.", "check_against_measurements": "This method missed its check: for six elements, differences between mean shifts were 0.32 V off, where 0.25 was allowed and predicting no change gives 0.44. That supports a large change's direction, and not its size. The other quantities are unchecked. No measured shift was compared for Ac. No measured shift was compared for Zr.", "limits": "There is no silicon channel, gate metal or fixed charge, and the layer was put at the interface by hand. The potentials have no explicit long-range electrostatics. PET-MAD's energies favour large dipoles more than r²SCAN's do, so it probably exaggerates differences between layers. The slab's free faces can set its gap. The melt's height is fixed by an assumed volume for each oxide, which the added thickness mostly repeats.", "note": "This is one small glass. Its step scatters from glass to glass by 0.6 to 1.2 V, depending on the layer, so only the mean of many is a prediction. A state's shares are as the DFT code divides it among the atoms, and another division would give other shares.", "zero_of_the_shifts": "The blank only adds HfO₂ to HfO₂, which should shift nothing, yet its vacuum step lies 0.26 ± 0.05 V from that of the stack with no layer, for an unknown cause. So the zero of these shifts is unsure by about that much, and those from the blank were mostly more negative than the measured ones.", "threshold_shift_of_all_cells_V": {"mean": -0.488, "standard_error": 0.071, "cells": 126, "mean_from_the_stack_with_no_layer": -0.225}, "r2SCAN": {"vacuum_step_hafnia_less_silica_eV": -0.235, "slab_gap_eV": 4.048, "highest_filled_state_shares": {"O": 0.95, "Si": 0.0, "Hf": 0.05, "Ac": 0.0, "Zr": 0.0}, "lowest_empty_state_shares": {"O": 0.38, "Si": 0.0, "Hf": 0.62, "Ac": 0.0, "Zr": 0.0}, "threshold_shift_V": -1.44, "largest_force_left_eV_per_angstrom": 0.122, "dopants": {"Ac": {"effective_coordination_number": 6.75, "oxygen_bond_angstrom": 2.617, "share_of_its_oxygens_on_Si": 0.46, "share_of_its_oxygens_on_Hf": 0.42}, "Zr": {"effective_coordination_number": 5.13, "oxygen_bond_angstrom": 2.074, "share_of_its_oxygens_on_Si": 0.28, "share_of_its_oxygens_on_Hf": 0.56}}, "Si_O_Si_bridges": 44, "oxygens_on_one_Si": 8, "O_O_bonds": 0}, "structure_from_the_learned_potentials": {"cell_angstrom": [10.5, 10.5, 29.0], "elements": "O O O Si O O O Si Si Si O O O O Si O O O O O O O O O O Si Si O O O Si Si O Si O O Si O O O Si Si Si O Si O O Si O O O O O O O O Si O Si O O Si Si O Si O Si Si O Si O O O Hf O O Hf O O Hf O O O Hf O O Hf Hf Hf O O Hf Hf O O O Hf Hf O O O O O O O Hf O Hf Hf Hf O O O O O O O Hf O O Hf O O Hf O Hf O O O Hf Hf O Hf O O O O O O O O Hf Hf O Ac O O Ac Zr O Zr Ac O O O O Zr O Ac Zr O O O O O O", "tags": "1001110110101101100000101001101011100010000010100111001000101100001101112212211111121222211122112122221221111212122211112211211111112121122221211111111111111111111111", "positions_angstrom": [[8.71, 10.446, 11.913], [8.244, 7.063, 5.028], [1.873, 1.411, 6.847], [3.115, 3.668, 11.893], [2.909, 5.199, 12.45], [2.188, 6.28, 10.083], [1.326, 9.439, 7.116], [7.735, 6.371, 10.775], [9.65, 2.548, 9.488], [7.905, 9.722, 8.323], [4.343, 0.616, 10.96], [9.821, 8.393, 6.306], [8.932, 7.404, 10.798], [1.886, 2.842, 12.474], [4.308, 3.884, 6.236], [2.249, 10.103, 12.114], [5.573, 2.927, 10.07], [9.495, 9.501, 8.653], [7.973, 9.884, 5.112], [5.726, 4.216, 5.513], [7.394, 2.097, 5.38], [3.8, 10.243, 7.341], [9.792, 3.333, 13.038], [7.485, 3.846, 7.429], [7.433, 5.816, 9.265], [7.238, 3.66, 5.817], [0.405, 1.994, 6.596], [0.344, 5.333, 11.827], [8.142, 5.146, 11.828], [1.698, 5.361, 7.583], [5.57, 7.788, 12.388], [2.68, 9.256, 7.964], [3.172, 3.828, 10.273], [3.439, 9.772, 11.078], [8.317, 1.736, 9.883], [7.784, 0.582, 7.442], [1.443, 4.853, 6.052], [3.001, 4.612, 5.542], [4.461, 2.896, 12.39], [8.394, 4.509, 5.038], [8.338, 4.94, 8.287], [3.43, 1.327, 7.237], [1.965, 6.646, 8.522], [0.536, 7.417, 8.579], [7.721, 0.588, 10.855], [4.382, 4.26, 7.84], [9.353, 4.129, 9.301], [0.031, 8.687, 7.709], [7.431, 8.528, 7.285], [2.601, 9.544, 9.615], [4.287, 8.486, 11.594], [6.398, 8.948, 13.114], [0.649, 3.451, 5.96], [0.347, 5.81, 5.249], [7.184, 9.954, 9.755], [4.195, 2.248, 6.149], [9.213, 5.822, 5.564], [9.158, 5.789, 7.191], [5.229, 1.918, 11.326], [9.852, 1.128, 5.716], [5.444, 6.577, 13.533], [9.517, 4.948, 12.692], [8.248, 0.815, 5.889], [3.086, 7.684, 7.903], [8.273, 8.459, 5.869], [10.147, 2.132, 7.992], [1.761, 6.143, 11.669], [4.273, 3.344, 9.18], [3.798, 1.894, 8.709], [0.386, 2.248, 12.395], [1.603, 7.538, 12.36], [6.325, 7.017, 11.178], [9.2, 1.265, 21.696], [5.277, 10.101, 22.397], [7.801, 5.781, 18.822], [4.003, 2.959, 23.595], [5.476, 6.422, 22.084], [1.926, 6.909, 20.156], [9.53, 8.185, 21.241], [3.952, 4.369, 19.384], [8.166, 2.9, 18.281], [10.11, 6.13, 19.925], [10.391, 2.716, 19.963], [2.896, 7.984, 23.341], [10.138, 7.942, 17.892], [1.108, 4.635, 21.902], [5.37, 2.889, 22.054], [7.83, 1.222, 23.233], [0.439, 6.631, 21.884], [7.642, 1.744, 15.781], [2.943, 0.252, 17.551], [9.278, 1.299, 19.015], [2.656, 4.638, 23.204], [3.457, 9.939, 23.79], [8.983, 4.137, 21.439], [7.247, 7.279, 20.987], [0.038, 2.833, 22.161], [3.87, 1.071, 19.466], [6.076, 8.37, 22.886], [6.925, 6.209, 23.582], [3.862, 4.542, 21.559], [6.391, 4.607, 21.677], [4.612, 3.136, 15.892], [8.79, 9.743, 23.195], [1.202, 8.58, 22.432], [1.112, 6.333, 18.265], [5.538, 4.427, 18.143], [6.221, 9.861, 18.228], [9.171, 4.353, 19.409], [8.051, 7.844, 22.756], [5.768, 9.775, 16.136], [9.199, 2.892, 23.714], [3.005, 0.474, 15.093], [1.525, 2.968, 23.767], [1.627, 6.393, 23.645], [1.18, 0.976, 22.226], [2.951, 2.678, 18.49], [8.648, 7.572, 19.423], [10.405, 4.685, 17.836], [4.794, 6.363, 19.83], [10.288, 10.072, 21.633], [3.93, 8.012, 21.683], [10.376, 10.144, 19.671], [6.4, 2.883, 16.888], [6.214, 0.279, 23.972], [5.962, 6.456, 18.14], [7.243, 8.078, 18.088], [4.924, 2.723, 20.066], [2.994, 8.287, 14.803], [3.438, 8.208, 19.665], [3.027, 2.116, 16.445], [0.759, 9.465, 16.011], [7.962, 4.535, 23.08], [4.725, 8.298, 18.02], [6.493, 1.16, 21.668], [2.277, 8.136, 17.836], [5.406, 1.269, 17.96], [6.724, 2.974, 23.563], [9.355, 6.268, 23.092], [3.88, 1.162, 21.719], [4.081, 6.25, 23.603], [1.076, 9.814, 18.048], [2.756, 1.358, 23.365], [2.443, 9.969, 19.807], [9.795, 3.329, 15.899], [0.331, 0.983, 13.39], [10.262, 8.805, 13.833], [10.479, 8.975, 11.255], [3.851, 9.274, 16.272], [9.252, 5.639, 14.143], [1.667, 9.831, 14.077], [7.802, 10.193, 14.377], [5.481, 6.442, 16.177], [1.013, 6.352, 16.034], [1.748, 3.339, 15.664], [0.133, 2.159, 10.753], [10.188, 7.744, 15.584], [2.874, 5.383, 17.91], [3.233, 5.583, 15.337], [7.023, 6.197, 14.858], [7.877, 10.391, 19.106], [7.351, 4.488, 15.854], [5.088, 9.879, 19.995], [8.14, 7.762, 15.444], [10.459, 1.075, 17.462], [6.623, 1.304, 11.846]]}, "structure_after_r2SCAN": {"cell_angstrom": [10.5, 10.5, 29.0], "elements": "O O O Si O O O Si Si Si O O O O Si O O O O O O O O O O Si Si O O O Si Si O Si O O Si O O O Si Si Si O Si O O Si O O O O O O O O Si O Si O O Si Si O Si O Si Si O Si O O O Hf O O Hf O O Hf O O O Hf O O Hf Hf Hf O O Hf Hf O O O Hf Hf O O O O O O O Hf O Hf Hf Hf O O O O O O O Hf O O Hf O O Hf O Hf O O O Hf Hf O Hf O O O O O O O O Hf Hf O Ac O O Ac Zr O Zr Ac O O O O Zr O Ac Zr O O O O O O", "tags": "1001110110101101100000101001101011100010000010100111001000101100001101112212211111121222211122112122221221111212122211112211211111112121122221211111111111111111111111", "positions_angstrom": [[8.788, 10.557, 11.772], [8.244, 7.063, 5.028], [1.873, 1.411, 6.847], [3.121, 3.686, 11.886], [2.835, 5.191, 12.409], [2.328, 6.34, 10.052], [1.326, 9.439, 7.116], [7.532, 6.563, 10.537], [9.613, 2.614, 9.447], [7.905, 9.722, 8.323], [4.258, 0.809, 10.938], [9.821, 8.393, 6.306], [8.656, 7.664, 10.495], [1.877, 2.838, 12.412], [4.308, 3.884, 6.236], [2.068, 10.351, 11.966], [5.598, 2.991, 10.041], [9.495, 9.501, 8.653], [7.973, 9.884, 5.112], [5.726, 4.216, 5.513], [7.394, 2.097, 5.38], [3.8, 10.243, 7.341], [9.84, 3.878, 12.846], [7.485, 3.846, 7.429], [7.303, 5.836, 9.099], [7.238, 3.66, 5.817], [0.405, 1.994, 6.596], [0.254, 5.834, 11.514], [8.039, 5.39, 11.588], [1.698, 5.361, 7.583], [5.522, 7.961, 12.201], [2.68, 9.256, 7.964], [3.173, 3.825, 10.262], [3.325, 9.99, 11.034], [8.256, 1.838, 9.816], [7.784, 0.582, 7.442], [1.443, 4.853, 6.052], [3.001, 4.612, 5.542], [4.499, 2.985, 12.392], [8.394, 4.509, 5.038], [8.338, 4.94, 8.287], [3.43, 1.327, 7.237], [1.965, 6.646, 8.522], [0.536, 7.417, 8.579], [7.732, 0.64, 10.764], [4.382, 4.26, 7.84], [9.364, 4.199, 9.288], [0.031, 8.687, 7.709], [7.431, 8.528, 7.285], [2.573, 9.615, 9.58], [4.279, 8.823, 11.593], [6.638, 8.812, 13.02], [0.649, 3.451, 5.96], [0.347, 5.81, 5.249], [7.117, 10.034, 9.702], [4.195, 2.248, 6.149], [9.213, 5.822, 5.564], [9.158, 5.789, 7.191], [5.24, 2.018, 11.31], [9.852, 1.128, 5.716], [5.236, 6.798, 13.32], [9.434, 5.427, 12.418], [8.248, 0.815, 5.889], [3.086, 7.684, 7.903], [8.273, 8.459, 5.869], [10.147, 2.132, 7.992], [1.852, 6.251, 11.616], [4.271, 3.35, 9.172], [3.798, 1.894, 8.709], [0.269, 2.623, 12.326], [1.907, 7.563, 12.468], [6.084, 7.154, 10.91], [9.252, 2.294, 21.423], [5.329, 11.131, 22.124], [7.853, 6.792, 18.529], [4.055, 3.988, 23.321], [5.528, 7.452, 21.811], [1.972, 7.93, 19.912], [9.576, 9.218, 20.966], [4.04, 5.374, 19.092], [8.226, 3.886, 18.0], [10.144, 7.115, 19.696], [10.447, 3.74, 19.716], [2.948, 9.014, 23.067], [10.221, 8.934, 17.731], [1.16, 5.664, 21.628], [5.422, 3.918, 21.781], [7.882, 2.252, 22.959], [0.491, 7.661, 21.611], [7.669, 2.59, 15.544], [2.991, 1.232, 17.3], [9.351, 2.327, 18.771], [2.708, 5.667, 22.93], [3.509, 10.969, 23.516], [9.019, 5.148, 21.171], [7.292, 8.29, 20.723], [0.09, 3.862, 21.888], [3.93, 2.085, 19.193], [6.128, 9.4, 22.612], [6.977, 7.239, 23.308], [3.915, 5.572, 21.285], [6.443, 5.637, 21.404], [4.677, 4.054, 15.587], [8.842, 10.773, 22.921], [1.254, 9.609, 22.158], [1.178, 7.275, 18.047], [5.599, 5.433, 17.844], [6.288, 10.874, 17.985], [9.189, 5.362, 19.143], [8.103, 8.873, 22.482], [5.825, 10.699, 15.834], [9.251, 3.921, 23.44], [3.048, 1.38, 14.846], [1.577, 3.997, 23.493], [1.679, 7.423, 23.372], [1.232, 2.006, 21.952], [3.044, 3.671, 18.187], [8.693, 8.563, 19.176], [10.466, 5.639, 17.633], [4.862, 7.377, 19.544], [10.34, 11.102, 21.359], [3.982, 9.042, 21.409], [10.439, 11.174, 19.415], [6.453, 3.832, 16.584], [6.266, 1.308, 23.698], [6.02, 7.464, 17.84], [7.307, 9.094, 17.84], [4.995, 3.721, 19.787], [3.013, 9.206, 14.638], [3.496, 9.205, 19.401], [3.094, 3.066, 16.158], [0.708, 10.454, 15.82], [8.014, 5.565, 22.806], [4.798, 9.306, 17.776], [6.546, 2.19, 21.394], [2.334, 9.14, 17.573], [5.442, 2.233, 17.668], [6.776, 4.004, 23.289], [9.407, 7.298, 22.818], [3.932, 2.192, 21.445], [4.133, 7.28, 23.33], [1.142, 10.833, 17.822], [2.808, 2.388, 23.092], [2.508, 10.975, 19.562], [9.834, 4.245, 15.68], [-0.006, 1.512, 13.438], [10.529, 9.31, 13.69], [10.475, 8.828, 11.364], [3.889, 10.214, 16.059], [9.202, 6.292, 13.747], [1.621, 10.71, 13.969], [7.691, 10.901, 14.206], [5.534, 7.479, 15.878], [0.994, 7.236, 15.871], [1.805, 4.247, 15.344], [0.079, 2.359, 10.722], [10.217, 8.651, 15.542], [2.924, 6.372, 17.686], [3.204, 6.518, 14.936], [7.006, 7.081, 14.562], [7.936, 11.425, 18.837], [7.402, 5.406, 15.616], [5.161, 10.899, 19.735], [8.215, 8.578, 15.246], [10.562, 2.111, 17.241], [6.616, 1.322, 11.807]]}, "run_times": ["melt and quench of 2 cells with the learned potential PET-MAD, 64 runs (166 atoms): 3,029 to 5,940 s each on 4 vCPUs (AMD EPYC, Intel Xeon).", "r²SCAN relaxation, 128 runs (166 atoms): 300 to 3,095 s each on 16 vCPUs (AMD EPYC, Intel Xeon).", "HSE06 single point, 4 runs (166 atoms): 790 to 1,558 s each on 16 vCPUs (AMD EPYC, Intel Xeon)."]}